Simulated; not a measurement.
{"series": "Asymmetric tilt boundaries about [110] in NiAl (CsCl type)", "what_changes": "the angle, and with it the boundary's planes", "about": "These values are gathered from the members' own records, and the series may have further members that aren't given here. A pair of members is compared in the methods that have both. The methods disagree on it if two put it in opposite orders, each by more than any stated margin, and it's otherwise too close to tell if one is within that margin. Signs are counted likewise. A percentage is null where the mean size is within the margin. Agreement between methods doesn't show that they're right.", "quantities": [{"quantity": "the specific resistance at 300 K, in fΩ m²", "methods_and_checks": ["Plane-wave DFT, of one flat boundary in a small repeat, which r²SCAN relaxed from learned potentials' proposals. A resistance is from the Landauer transmission, and leaves out the perfect crystals' ballistic one. We found no usable measurement of the resistance of a boundary or fault in such a compound. On elemental metals' clean boundaries this method missed its lab check, as in earlier studies, since real polycrystals resisted up to several times as much. These energies haven't been compared with measurements."], "members": [{"member": "asymmetric 12.7° tilt boundary about [110], (-6 6 7)/(-7 7 5)", "note": "In r²SCAN another form, within 0.01 J/m² of this one, resists 14% less.", "r²SCAN": 0.376, "PBEsol": 0.362, "LAK": 0.4}, {"member": "asymmetric 24.7° tilt boundary about [110], (-6 6 5)/(-7 7 1)", "note": "Fewer than two of the independent searches ended on a form that r²SCAN puts within 0.03 J/m² of this one, so a lower one may well exist. In r²SCAN another form, within 0.03 J/m² of this one, resists 14% less.", "r²SCAN": 0.771, "PBEsol": 0.744, "LAK": 0.811}, {"member": "asymmetric 34.3° tilt boundary about [110], (-6 6 5)/(1 -1 -3)", "note": "Fewer than two of the independent searches ended on a form that r²SCAN puts within 0.03 J/m² of this one, so a lower one may well exist.", "r²SCAN": 0.876, "PBEsol": 0.848, "LAK": 0.916}, {"member": "asymmetric 45.0° tilt boundary about [110], (-2 2 7)/(-5 5 3)", "r²SCAN": 0.861, "PBEsol": 0.823, "LAK": 0.916}, {"member": "asymmetric 55.9° tilt boundary about [110], (-1 1 11)/(-7 7 5)", "note": "In r²SCAN another form, within 0.04 J/m² of this one, resists 5% less.", "r²SCAN": 0.769, "PBEsol": 0.735, "LAK": 0.823}, {"member": "asymmetric 70.5° tilt boundary about [110], (0 0 1)/(-2 2 1)", "r²SCAN": 0.73, "PBEsol": 0.693, "LAK": 0.773}, {"member": "asymmetric 78.6° tilt boundary about [110], (0 0 1)/(-7 7 2)", "r²SCAN": 0.75, "PBEsol": 0.718, "LAK": 0.791}, {"member": "asymmetric 90.0° tilt boundary about [110], (-1 1 0)/(0 0 -1)", "note": "In r²SCAN another form, within 0.01 J/m² of this one, resists 15% more.", "r²SCAN": 0.764, "PBEsol": 0.733, "LAK": 0.804}], "agreement": {"margin": 0.03, "all methods": {"on_each_member's_sign": {"agree": 8, "disagree": 0}, "on_each_pair's_order": {"agree": 20, "disagree": 0, "too_close_to_tell": 8}}, "PBEsol against r²SCAN": {"on_each_member's_sign": {"agree": 8, "disagree": 0}, "on_each_pair's_order": {"agree": 20, "disagree": 0, "too_close_to_tell": 8}, "mean_difference": -0.0301, "mean_absolute_difference_as_percent_of_the_mean_size": 4.1, "mean_absolute_difference_in_changes_between_members_as_percent_of_their_mean_size": 5.6}, "LAK against r²SCAN": {"on_each_member's_sign": {"agree": 8, "disagree": 0}, "on_each_pair's_order": {"agree": 20, "disagree": 0, "too_close_to_tell": 8}, "mean_difference": 0.0421, "mean_absolute_difference_as_percent_of_the_mean_size": 5.7, "mean_absolute_difference_in_changes_between_members_as_percent_of_their_mean_size": 7.0}}}, {"quantity": "the energy, in J/m²", "methods_and_checks": ["Plane-wave DFT, of one flat boundary in a small repeat, which r²SCAN relaxed from learned potentials' proposals. A resistance is from the Landauer transmission, and leaves out the perfect crystals' ballistic one. We found no usable measurement of the resistance of a boundary or fault in such a compound. On elemental metals' clean boundaries this method missed its lab check, as in earlier studies, since real polycrystals resisted up to several times as much. These energies haven't been compared with measurements."], "members": [{"member": "asymmetric 12.7° tilt boundary about [110], (-6 6 7)/(-7 7 5)", "note": "In r²SCAN another form, within 0.01 J/m² of this one, resists 14% less.", "r²SCAN": 1.15, "PBEsol": 1.09, "RPBE": 0.96}, {"member": "asymmetric 24.7° tilt boundary about [110], (-6 6 5)/(-7 7 1)", "note": "Fewer than two of the independent searches ended on a form that r²SCAN puts within 0.03 J/m² of this one, so a lower one may well exist. In r²SCAN another form, within 0.03 J/m² of this one, resists 14% less.", "r²SCAN": 1.37, "PBEsol": 1.27, "RPBE": 1.14}, {"member": "asymmetric 34.3° tilt boundary about [110], (-6 6 5)/(1 -1 -3)", "note": "Fewer than two of the independent searches ended on a form that r²SCAN puts within 0.03 J/m² of this one, so a lower one may well exist.", "r²SCAN": 1.17, "PBEsol": 1.07, "RPBE": 0.97}, {"member": "asymmetric 45.0° tilt boundary about [110], (-2 2 7)/(-5 5 3)", "r²SCAN": 1.16, "PBEsol": 1.06, "RPBE": 0.95}, {"member": "asymmetric 55.9° tilt boundary about [110], (-1 1 11)/(-7 7 5)", "note": "In r²SCAN another form, within 0.04 J/m² of this one, resists 5% less.", "r²SCAN": 1.08, "PBEsol": 1.0, "RPBE": 0.89}, {"member": "asymmetric 70.5° tilt boundary about [110], (0 0 1)/(-2 2 1)", "r²SCAN": 0.65, "PBEsol": 0.59, "RPBE": 0.53}, {"member": "asymmetric 78.6° tilt boundary about [110], (0 0 1)/(-7 7 2)", "r²SCAN": 1.17, "PBEsol": 1.09, "RPBE": 0.96}, {"member": "asymmetric 90.0° tilt boundary about [110], (-1 1 0)/(0 0 -1)", "note": "In r²SCAN another form, within 0.01 J/m² of this one, resists 15% more.", "r²SCAN": 1.27, "PBEsol": 1.18, "RPBE": 1.05}], "agreement": {"margin": 0.03, "all methods": {"on_each_member's_sign": {"agree": 8, "disagree": 0}, "on_each_pair's_order": {"agree": 22, "disagree": 0, "too_close_to_tell": 6}}, "PBEsol against r²SCAN": {"on_each_member's_sign": {"agree": 8, "disagree": 0}, "on_each_pair's_order": {"agree": 22, "disagree": 0, "too_close_to_tell": 6}, "mean_difference": -0.0837, "mean_absolute_difference_as_percent_of_the_mean_size": 7.4, "mean_absolute_difference_in_changes_between_members_as_percent_of_their_mean_size": 9.1}, "RPBE against r²SCAN": {"on_each_member's_sign": {"agree": 8, "disagree": 0}, "on_each_pair's_order": {"agree": 22, "disagree": 0, "too_close_to_tell": 6}, "mean_difference": -0.196, "mean_absolute_difference_as_percent_of_the_mean_size": 17.4, "mean_absolute_difference_in_changes_between_members_as_percent_of_their_mean_size": 16.3}}}]}